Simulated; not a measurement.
{"formula": "Fe2Ni", "space_group": "P-3m1", "property": "optical response and colour of a metal", "method": {"name": "r²SCAN", "program": "dft", "known_error": "In our tests on 21 metals, its reflectance near 633 nm missed the measured one by 4 percentage points in the median, but by 19 to 28 in copper, TiN and AuAl₂, and in an earlier test by 38 in VN."}, "notes": ["The spectrum is that of independent particles, without local fields or spin–orbit coupling. The free electrons' damping isn't calculated, but taken as 0.1 eV. The transitions between bands are smeared by 0.1 eV, and their lifetimes, which would smooth peaks and dips, are left out.", "A reflectance is a flat surface's at normal incidence, and the colour is that of its mirror reflection in daylight. They and ε are means over polarisations. The film is free-standing and has that mean ε, and the sunlight is AM1.5G. The sphere is far smaller than the wavelength, and a value for a range is a mean over photon energy. The dip is the lowest clear local minimum from 390 to 750 nm, and its place is only rough.", "These are the figures of the magnetic order that is given, and can change much with that order. The plasma energy and colour can be far off if the moments are false.", "The lowest plasmon is taken as the first energy at which ε₁ rises through zero with an ε₂ under 2, or under 5 if that zero is sharp. The strongest peak of energy loss can lie far higher.", "The remaining notes are on the crystal's structure and ground state.", "r²SCAN puts the magnetic metals Cr, Fe and Co too low in energy beside many of their compounds, so one that has been made can seem unstable, most of all where that element is among its competing phases.", "r²SCAN can give a metal moments that are too large, or that the real one lacks, and can choose the wrong order."], "structure": {"cell": {"a": 4.018, "c": 2.459}, "sites": [["Fe", "2d", "1/3", "2/3", 0.3356], ["Ni", "1a", 0, 0, 0]], "relaxed_in": "r²SCAN", "starting_structure": "a calculated one from the Alexandria database"}, "values": {"unscreened_plasma_energy_of_free_electrons_eV": 7.09, "least_unscreened_plasma_energy_over_polarisations_eV": 6.98, "polarisation_of_plasmon_and_onset": "none, as they are those of the mean ε", "lowest_plasmon_eV": 6.99, "interband_onset_eV": null, "reflectance_percent": {"450 nm": 55, "550 nm": 61, "633 nm": 59, "650 nm": 59}, "permittivity_at_633_nm": {"ε1": -3.8, "ε2": 22}, "dip_in_reflectance": {"wavelength_nm": 410, "reflectance_percent": 52}, "interband_ε2": {"0.5 eV": 26, "0.75 eV": 25, "1 eV": 17, "1.25 eV": 16, "1.5 eV": 17, "2 eV": 21, "3 eV": 14, "5 eV": 6.1}, "plasmonic_quality_−ε1/ε2_at_633_nm": 0.17, "colour_CIELAB": {"L*": 82, "a*": -3, "b*": 5, "C*": 5}, "sunlight_absorbed_by_an_opaque_piece_percent": 34, "daylight_through_a_10_nm_film_percent": 21, "width_of_hyperbolic_range_eV": 0.0, "absorption_of_a_small_sphere_in_water_um2_per_um3": {"400 to 700 nm": 15, "700 to 1350 nm": 5.7}, "mean_interband_ε2_from_800_to_2500_nm": 20}, "ground_state": {"method": "r²SCAN", "program": "dft", "energy_above_hull_meV_per_atom": 81, "magnetic_order": "ferromagnetic"}, "notes_on_the_results": {"notes": ["The free electrons' plasma energy is 7.09 eV (7.0 across c and 7.3 along c). With the transitions between bands, the lowest plasmon lies at 6.99 eV, where the mean ε₁ rises through zero and ε₂, with the free electrons' part, is 2.6. With such a loss a zero counts only if its width is under a fifth of its energy, and this one's width is 1.35 eV. By axis, the lowest plasmons are: 6.96 eV across c and 7.03 eV (a zero at 2.91 eV is too damped) along c.", "Up to 8 eV, the mean ε₂ of the transitions between bands has local peaks of 21 at 1.9 eV and 6.0 at 7.5 eV. It is already over 1 at 0.3 eV, the lowest energy that is looked at, so no onset is given. A clear window, in which it stays under 1 just above the plasmon, is looked for only where the plasmon lies under 5 eV.", "At 633 nm, depending on the polarisation, it reflects 61% across c and 54% along c, a contrast of 7 points.", "The absorption of a small sphere of it in water has no strong, clear peak between 0.5 and 5 eV, but rises to 87 μm² per μm³ by 5 eV. The sphere's plasmon needs ε₁ near −3.5 and a small ε₂.", "The remaining notes are on the crystal's structure and ground state.", "Another structure of this formula, one from Alexandria in space group Cmcm, lies 43 meV per atom below the crystal."]}, "run_times": {"this_property": ["r²SCAN single point with independent-particle optics (3 atoms, 6,561 k-points, 58 bands, k·p interpolation between the k-points, spin-polarised): 7.9 min on 4 vCPUs (Intel Xeon)."]}}